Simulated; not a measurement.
{"formula": "Ag4(SO4)Te", "space_group": "P2_13", "property": "Bader charges", "method": {"name": "r²SCAN, with Bader's analysis of the density", "program": "our DFT code", "known_error": "In our tests on over 100 crystals, our DFT code's and VASP's mean charges of an element differed by 0.01 e in the median, and by about 0.3 e at most, in perchlorates, where our DFT code's match a calculation with all the electrons."}, "notes": ["Sites are numbered by element in the order of the structure's list, and are given only where an element's atoms differ by 0.05 e or more.", "A Bader charge is not an oxidation state: in a salt it's usually smaller, and in an alloy it also counts how the atoms share the space.", "Our own script averages the atoms' charges, and gives any maximum of the density on a bond between two like atoms of a non-metal or metalloid to those atoms.", "The values leave out spin–orbit coupling.", "The remaining notes are on the crystal's structure and ground state.", "A crystal with this formula and space group has been made, but this one began from another, predicted structure, and needn't have the same arrangement of atoms.", "r²SCAN puts Cu's and Ag's filled d levels too high, so such a compound's gap is typically 0.8 to 1.5 eV too narrow, and can close."], "values": {"mean_charges_e": {"Ag": 0.43, "Te": -0.16, "S": 4.03, "O": -1.4}, "charges_of_unlike_sites_e": {"Ag1": 0.57, "Ag2": 0.39}, "mean_basin_volumes_Å3": {"Ag": 19.0, "Te": 29.8, "S": 3.6, "O": 14.4}}, "structure": {"cell": {"a": 8.741}, "sites": [["Ag", "4a", 0.2593, 0.2593, 0.2593], ["Ag", "12b", 0.0418, 0.6524, 0.2756], ["Te", "4a", 0.5709, 0.5709, 0.5709], ["S", "4a", 0.8763, 0.8763, 0.8763], ["O", "4a", 0.9731, 0.9731, 0.9731], ["O", "12b", 0.0299, 0.2627, 0.7106]], "relaxed_in": "r²SCAN", "starting_structure": "a calculated one from the Open Quantum Materials Database"}, "ground_state": {"method": "r²SCAN", "program": "our DFT code", "energy_above_hull_meV_per_atom": 0, "magnetic_order": "none"}, "run_times": {"this_property": ["Our DFT code, r²SCAN single point with Bader charges (40 atoms, 54 k-points): 98 s on 4 vCPUs (AMD EPYC)."]}}